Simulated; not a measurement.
{"formula": "Nb3TeBr3Cl4", "space_group": "P3m1", "property": "refractive index and optical absorption", "method": {"name": "r²SCAN+rVV10 by independent particles, moved to HSE06's gap, without excitons, local fields, phonons or spin–orbit coupling", "program": "dft", "known_error": "In our tests on 54 crystals with direct gaps over 1.2 eV, it missed the refractive index measured below the gap by 3% on average, while Abbe numbers were about a quarter too high, and absorption near the edge was often only half the measured."}, "notes": ["Local fields would lower the index and the absorption most for light polarised perpendicular to its layers. In our tests on four layered semiconductors, that index less the one within the layers was 0.2 to 0.6 too high, so a large birefringence may be half the real one, and a small one many times too small or of the wrong sign. If p, d or f levels of Te form a band edge, spin–orbit coupling mixes them, which can brighten a weak or forbidden transition, though not one that parity forbids, and can shrink the spread between polarisations.", "The onsets share the error of HSE06's gap. We have no test on such crystals, and in our tests on other compounds of early transition metals HSE06 was usually wider than the measured gap, mostly an edge of absorption, by 0.4 to 1.0 eV."], "caution": "Some of these results are doubtful; see the notes after them.", "structure": {"cell": {"a": 7.05, "c": 6.592}, "sites": [["Nb", "3d", 0.1373, 0.8627, 0], ["Te", "1a", 0, 0, 0.3191], ["Br", "3d", 0.5017, 0.4983, 0.2179], ["Cl", "1b", "1/3", "2/3", 0.8009], ["Cl", "3d", 0.8345, 0.1655, 0.7648]], "relaxed_in": "r²SCAN+rVV10", "starting_structure": "a calculated one, made by putting other elements into a structure from the Materials Project or the Crystallography Open Database and relaxing it with the learned potential PET-OMat"}, "values": {"refractive_index_at_long_wavelengths": 2.58, "electronic_permittivity": 6.66, "refractive_index_at_589_nm": 2.49, "refractive_index_at_589_nm_by_polarisation": {"across c": 2.41, "along c": 2.66}, "birefringence_at_long_wavelengths": 0.325, "birefringence_at_589_nm": 0.25, "abbe_number": null, "onset_of_direct_absorption_at_1_per_μm_eV": 1.59, "onset_above_band_gap_eV": 0.0, "onset_of_direct_absorption_at_10_per_μm_eV": 1.9, "direct_absorption_at_589_nm_per_μm": 4.7, "efficiency_of_an_ideal_solar_cell_0.5_μm_thick_by_direct_absorption_percent": 26.6}, "ground_state": {"method": "r²SCAN+rVV10", "program": "dft", "energy_above_hull_meV_per_atom": 15, "magnetic_order": "none"}, "notes_on_the_results": {"notes": ["Every transition is moved up by 0.67 eV, which makes the least direct gap 1.59 eV, as in HSE06. That is also its band gap.", "The transition across r²SCAN+rVV10's least direct gap, at M, is weak: its Kane energy 2|p|²/m is 0.08 eV, as a mean over polarisations (0.12 across c and 0.00 along c). The first transition at that point whose mean Kane energy is 1 eV or more lies 2.19 eV higher.", "Some polarisation reaches 1 per μm at 1.59 eV, and at 1.68 eV all of them do, a spread of 0.09 eV. By axis, it is first reached at 1.59 eV across c and 1.68 eV along c.", "Up to 9 eV, the mean ε₂, smoothed by 0.1 eV, has 6 peaks, of which the lowest in energy and the most prominent are 2.6 at 1.8 eV, 3.0 at 2.5 eV, 7.9 at 3.8 eV and 5.6 at 7.1 eV.", "Light of 589 nm lies above the direct gap, so the index there is the real part of a complex one, which we haven't tested and which can change fast with the wavelength. The mean index rises by 0.0301 from 656 to 486 nm, for an Abbe number of 49.5, which doesn't count, since the crystal absorbs at or near those wavelengths.", "Sunlight (AM1.5G) offers 25.7 mA/cm² above the band gap of 1.59 eV, of which a film 500 nm thick on a mirror, with no reflection at its front, absorbs 22.3. With only the radiative loss of a perfect absorber with that gap, a film's efficiency would be 26.6%.", "The remaining notes are on the crystal's structure and ground state.", "At its size, the gap in r²SCAN+rVV10 is typically 20 to 40% too narrow, by our tests, and can be under half the real one."]}, "run_times": {"this_property": ["HSE06 single point with band energies (11 atoms, 4×4×4 k-mesh, bands at 2 k-points): 35 s on 16 vCPUs (AMD EPYC).", "r²SCAN+rVV10 single point with independent-particle optics (11 atoms, 150 k-points, 119 bands, k·p interpolation between the k-points): 61 s on 4 vCPUs (AMD EPYC).", "r²SCAN+rVV10 single point with independent-particle optics (11 atoms, 150 k-points, 1 k-point for the optics, 32 empty bands): 39 s on 4 vCPUs (AMD EPYC).", "Together these used 16 vCPU-minutes."]}}